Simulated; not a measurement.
{"formula": "HfNi3", "space_group": "P6_3/mmc", "property": "orbital make-up of the electronic states", "method": {"name": "r²SCAN, with Löwdin's projections of the states", "program": "our DFT code", "known_error": "In our tests on 61 crystals, our DFT code and VASP agreed within 0.05 eV on a centre and 1 point on a share nine times in ten, but another choice of orbitals often changes a share by 10 to 60% of itself, and typically moves a centre by 0.1 eV, or by 0.3 for an early metal's d and 0.7 for a metal's p."}, "notes": ["Our DFT code projects the states on free atoms' orbitals, made orthogonal by Löwdin's method, and our own script averages over energy, so counts and shares are approximate.", "A shell's centre is the mean energy of the middle 80% of its filled states, over all its element's atoms, and its marks are the means around their 10% and 90% points. Its count includes its share of the bonds, so a formally empty shell has one too.", "Energies are from the Fermi level, and states are counted down to −12 eV, or −17 for Hf 5d. A shell may have gaps between its marks, so its centre is a mean and needn't be a level. Weight in a distant band can pull a mark far out, and the centre too.", "Densities of states are of both spins, and are converged to about 5%, except beside narrow peaks and in dips. Those at the Fermi level are averaged over about 0.1 eV, so beside a steep edge they take in its tail.", "The rest of the states lies in shells that aren't named, such as most elements' outer s, or in no orbital, as between the atoms. Most metals' empty p shells aren't projected on, so their neighbours' counts and shares take in part of that weight.", "These states are calculated without spin–orbit coupling, which would split Hf 5d."], "structure": {"cell": {"a": 5.233, "c": 21.212}, "sites": [["Hf", "2b", 0, 0, 0.25], ["Hf", "4f", "1/3", "2/3", 0.0459], ["Hf", "4f", "1/3", "2/3", 0.6511], ["Ni", "6h", 0.4883, 0.9766, 0.25], ["Ni", "12k", 0.1553, 0.3106, 0.5513], ["Ni", "12k", 0.1679, 0.3358, 0.1496]], "relaxed_in": "r²SCAN", "starting_structure": "a calculated one from the Materials Project"}, "values": {"filled_shells": {"Hf 5d": {"electrons_per_atom": 3.2, "centre_eV": -3.36, "lower_mark_eV": -5.2, "upper_mark_eV": -1.3}, "Ni 3d": {"electrons_per_atom": 8.8, "centre_eV": -2.29, "lower_mark_eV": -3.9, "upper_mark_eV": -1.0}}, "states_at_the_fermi_level_per_eV_per_atom": 0.24, "mean_states_per_eV_per_atom_in_ranges_from_the_fermi_level": {"−1.5 to 0 eV": 1.17, "−0.3 to 0 eV": 0.093, "0 to 0.3 eV": 0.23, "0 to 1.5 eV": 0.68}, "shares_at_the_fermi_level_percent": {"Ni 3d": 63, "Hf 5d": 13, "the rest": 25}, "states_at_the_fermi_level_per_eV_per_atom_of_its_element": {"Hf 5d": 0.12, "Ni 3d": 0.2}}, "ground_state": {"method": "r²SCAN", "program": "our DFT code", "energy_above_hull_meV_per_atom": 0, "magnetic_order": "none"}, "notes_on_the_results": {"notes": ["Within 1.5 eV of the Fermi level the density of states, per eV and atom and averaged over about 0.1 eV, is highest (2.71) at −1.30 eV. Within 1.5 eV of the Fermi level it is lowest (0.061) at −0.20 eV."]}, "run_times": {"this_property": ["Our DFT code, r²SCAN single point with density of states (40 atoms, 192 k-points, 900-point k-mesh for the density of states): 6.3 min on 16 vCPUs (Intel Xeon)."]}}